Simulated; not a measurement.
{"property": "core-level binding energies and their shifts (XPS)", "surface": "α-cristobalite SiO₂(101) with 4.9 single silanols per nm²", "species": "F (fluorine atom), after a reaction on the surface. It has become HF (with H from the slab, with no bond to the surface). Within the slab 1 O–H bond opened.", "structure_from": "r²SCAN+rVV10 in our DFT code relaxed it, after a search with a learned potential. That search was for the whole adsorbate and met this product on the way, so other products may lie lower, and the barrier to it wasn't calculated. In that functional it lies at -1.18 eV from the clean slab and the free adsorbate.", "series": ["Core levels of the products of the adsorption of single atoms on α-cristobalite SiO₂(101) with 4.9 single silanols per nm², changing the element", "Core levels of the products of the adsorption of the radicals CH3, NH2, OH and F on α-cristobalite SiO₂(101) with 4.9 single silanols per nm², changing the element", "Core levels of the products of the adsorption of F on hydroxylated crystalline oxides, changing the oxide", "Core levels of the products of the adsorption of F on hydroxylated SiO₂, changing its form and face", "Core levels of the products of the adsorption of F on the metals, nitrides and oxides that meet in selective deposition, changing the surface", "Core levels of the products of the adsorption of F on α-cristobalite SiO₂(101), changing how the surface is ended"], "slab": "The slab was cut from the bulk crystal, with two sheets of tetrahedra. Its lowest layers are held at the bulk's places, and their cut bonds are capped with H. Its top was annealed with the learned potential PET-MAD-S 1.6, and r²SCAN+rVV10 then chose among several forms. Here its cell has 64 O, 32 Si, 16 H and F in all, on 1.63 nm², which makes 0.61 of the added species per nm².", "definition": "A binding energy is the energy that takes one electron out of that atom's core shell, with the other electrons relaxed and the nuclei held, as in the main line of an X-ray photoelectron spectrum (XPS). It counts from the clean face's vacuum level, with the substrate's own lines held where they are on the clean face, as spectra are aligned in practice. A measured spectrum counts from the sample's Fermi level, and so lies several eV lower, so it's the distances between the lines here, the substrate's included, that compare with one. A shift is this line less the other, so that a positive one is a higher binding energy. Its initial-state part is the change in the depth of the shell's Kohn–Sham level without a hole, and its final-state part is the rest, which is negative where the hole is better screened. Satellites, multiplets and vibrations are left out.", "method": "Plane-wave PAW DFT in VASP 6.6.1, in r²SCAN, HSE06 and PBEsol, all on that one structure, with a cutoff of 450 eV, real-space projectors, Gaussian smearing of 0.05 eV, the Γ point, and the Coulomb kernel cut off across the vacuum. The PAW files are O, Si_GW, H and F. Each energy is the difference of two self-consistent total energies, with and without the hole (ΔSCF). The hole is spherical and has no spin, and the rest of the core is frozen. The runs are spin-polarised, with the total moment held at 1 μB. The electron leaves the slab. Our own classical correction turns the thin slab, with a hole in every cell, into a thick solid with one hole. It treats the hole as a charge in a layered dielectric (after Komsa and Pasquarello, Phys. Rev. Lett. 110, 095505, 2013), whose permittivity is the slab's own answer to a field in r²SCAN. With a hole the bands' fillings are held, with few or no empty bands, so VASP's warnings of too few bands and of their order are expected. The energy is minimised until a step gains under 3 meV, or for at most 21 steps (twice, if those still gain over 30), in PBEsol from the ground state's orbitals, and then in each other functional from the last one's. That aims at the state which grows out of the ground state, though where the hole pulls an empty level down, electrons can drift into it. Charges are Bader's, from critic2, and count the hole's own. They're only a rough guide to a shift, since a hole makes its atom's basin swell, and the border between two atoms of one element moves easily. So a species' gain of Bader electrons overstates what the hole draws from the slab, most of all where its atom is bonded to the surface. A bond here is a distance within about 0.4 Å of the sum of two covalent radii.", "scale": "The calculation gives only differences, so each functional is made to match one measured line of each element, which no shift depends on: F 1s at 694.31 eV in HF gas (as given by Beach, 1985); O 1s at 539.9 eV in H2O gas (as given by Ozaki et al., 2016); Si 2p3/2 at 107.1 eV in SiH4 gas (our estimate from the 107.3 eV that Ozaki et al., 2016 give for Si 2p, which we take for the doublet's centre).", "known_errors": "Our lab check was on OH, water and small molecules on oxides, half of them on TiO₂. r²SCAN missed 14 measured shifts between two lines of one element in one sample by 0.30 eV on average, or 11% of their mean size (HSE06 by 0.31 eV and PBEsol by 0.29 eV), and by 1.1 at most, and had the right sign in 14 of the 14 of 0.2 eV or more. It missed 4 distances between lines of unlike elements by 0.34 eV on average, or 0.16% (HSE06 by 0.26 eV and PBEsol by 0.53 eV), and by 0.5 at most. That met our own marks. It had no case like this one, with such a species on this sort of substrate, so these values' errors may be larger. On the molecules by which we chose the PAW files, r²SCAN's shifts differed on average from those of all-electron PySCF, whose whole core relaxes, by 0.03 eV for F (3%; 8 molecules; 0.01 eV in the final-state part alone), 0.03 eV for O (2%; 8 molecules; 0.05 eV in the final-state part alone) and 0.18 eV for Si (7%; 6 molecules; 0.11 eV in the final-state part alone). In tests on a few insulators and semiconductors, a line moved by 0.03 eV on average and 0.16 at most with the holes twice as far apart, at the same coverage (21 holes, in PBEsol); by 0.03 eV on average and 0.10 at most with a thicker slab (9 holes, in PBEsol); by 0.01 eV on average and 0.08 at most with a finer k-mesh (15 holes, in PBEsol); by 0.03 eV on average and 0.13 at most with a cutoff of 600 eV and exact projectors (9 holes, in r²SCAN). Between our thin slabs of one compound, the distance of the substrate's own lines from each other varies by up to about 0.4 eV (0.7 in SrTiO₃). No shift of a surface species from a free molecule was checked against measurements, and such a one also has the error of the face's vacuum level. The lines are for this coverage, and include the field of the species in the other cells. In three PBEsol tests outside metals, a quarter of the coverage moved a line by 0.14 to 0.37 eV, or 14 to 27% of the species' change to the vacuum level. A line also depends on its structure: bonds 0.02 Å shorter moved one molecule's Hf 4f by 0.22 eV.", "substrate": {"about": "Its own lines are of a hole on one atom near the clean slab's middle, which is only 4 Å under its outermost atoms, moved by their initial-state shifts to the mean of that element's atoms there.", "binding_energy_eV": {"Si 2p3/2": {"r²SCAN": 108.64, "HSE06": 108.69, "PBEsol": 108.4}, "O 1s": {"r²SCAN": 537.97, "HSE06": 537.95, "PBEsol": 537.94}}, "electronic_permittivity_in_the_slab's_middle_in_r²SCAN": 2.3, "change_of_the_vacuum_level_from_the_clean_face's_in_r²SCAN_eV": 0.15}, "lines": [{"line": "F 1s", "atom": "F1", "which_is": "F in HF (which has no bond to the surface), bonded to H", "atoms_like_it_with_itself": 1, "bond_lengths_ang": {"H": [0.97]}, "hydrogen_bonds": ["accepted from O, 1.81 Å from the H", "accepted from O, 1.98 Å from the H", "donated to O, 1.53 Å from the H"], "height_over_the_clean_face's_outermost_heavy_atom_ang": 0.9, "rerun": "One of its first runs failed, stalled or didn't settle. So r²SCAN and HSE06 were run again from r²SCAN's own ground state, and those are the values here. PBEsol's correction for the images takes the new dipole too. At first r²SCAN gave 692.41 eV.", "doubt": "Its energy was slow to settle, probably as electrons drifted into a level that the hole pulls down. So every functional's value may include some or all of that transfer, and a measured line may be split, or lie higher. ", "binding_energy_eV": {"r²SCAN": 692.35, "HSE06": 692.54, "PBEsol": 692.02}, "shifts": [{"from": "free HF's F bonded to H", "eV": {"r²SCAN": -1.96, "HSE06": -1.77, "PBEsol": -2.29}, "initial-state_part_in_r²SCAN_eV": 0.32, "final-state_part_in_r²SCAN_eV": -2.28}], "in_r²SCAN": {"bader_charge_without_and_with_the_hole_e": [-0.81, -0.02], "species'_gain_of_bader_electrons_with_the_hole": 0.17, "correction_for_the_hole's_images_already_included_eV": 2.04}}, {"line": "O 1s", "atom": "O2", "which_is": "surface O bonded to Si", "atoms_like_it_with_itself": 1, "bond_lengths_ang": {"Si": [1.67]}, "hydrogen_bonds": ["accepted from F, 1.53 Å from the H"], "height_over_the_clean_face's_outermost_heavy_atom_ang": 0.1, "doubt": "Its energy was slow to settle, probably as electrons drifted into a level that the hole pulls down. So every functional's value may include some or all of that transfer, and a measured line may be split, or lie higher. The atom has a moment, so its measured line is split by the hole's spin, and this is only about the mean of those parts.", "binding_energy_eV": {"r²SCAN": null, "HSE06": null, "PBEsol": null}, "why_null": {"PBEsol": "Its electrons didn't reach self-consistency."}}], "agreement_of_the_functionals": {"shifts_whose_sign_they_agree_on": 1, "shifts_whose_sign_they_disagree_on": 0, "their_mean_span": "0.53 eV, or 27% of the shifts' mean size"}, "clean_face's_top_atoms'_binding_energies_in_r²SCAN_eV": ["O bonded to H and Si, 0.3 Å deep: 538.52", "O bonded to 2 Si, 1.3 Å deep: 538.13", "O bonded to 2 Si, 1.9 Å deep: 538.04", "O bonded to 2 Si, 2.9 Å deep: 537.98"], "structure": {"about": "In Å, with z along the outward normal. The atoms with lines are numbered, and the rest of the species and the slab's nearest atoms follow.", "cell_ang": [[12.857, 0.0, 0.0], [-2.052, 12.692, 0.0], [0.0, 0.0, 20.0]], "atoms": ["F1 0.00 0.00 0.00", "O2 1.21 2.03 -0.80", "H 0.51 0.78 -0.29", "Si 1.56 2.55 -2.35", "H 0.99 -1.33 -0.72", "H -1.71 0.84 -0.56", "O 0.20 3.34 -2.68", "O 2.84 3.50 -2.24", "O 1.75 1.32 -3.37", "O 1.63 -1.92 -1.16", "O -2.14 1.40 -1.21", "O -1.46 -0.62 -2.79"]}, "run_times": ["the ground state of a slab in VASP, in PBEsol and then r²SCAN and then HSE06, with its answer to a field (113 atoms): 1,838 s on 16 vCPUs (AMD EPYC).", "a core hole of a slab in VASP, in PBEsol and then r²SCAN and then HSE06, 2 runs (113 atoms): 1,522 to 1,583 s each on 16 vCPUs (AMD EPYC, Intel Xeon).", "a core hole of a slab in VASP, in r²SCAN and then HSE06, 2 runs (113 atoms): 1,174 to 1,374 s each on 16 vCPUs (AMD EPYC, Intel Xeon)."]}